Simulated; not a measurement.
{"formula": "K3DyY2Se6", "space_group": "C2/m", "property": "relaxed structure and formation energy", "method": {"name": "r²SCAN+rVV10", "program": "our DFT code"}, "notes": ["A learned potential took the relaxation's first steps, and DFT finished it. No distortion of lower symmetry was looked for, except any that an order of spins or orbitals brings, so the crystal may be unstable against one.", "The hull is built from a list of measured and predicted phases of these elements, in the same method. Most of those were relaxed by a learned potential and then loosely by DFT, which in a few left the potential's cell as it was.", "A label such as K1 counts that element's sites, in the structure's order.", "The formation energy is relative to bcc K, hcp Dy (taken without spin, though weak 5d moments would lower that metal by about 20 meV per atom in r²SCAN with 4f frozen), hcp Y (ferromagnetic in r²SCAN+rVV10, unlike the real metal; the moments lower that metal by about 40 meV per Y atom) and trigonal Se.", "Our list of phases has no other structure of this formula, so none was compared.", "Dy is calculated as trivalent, with its 4f electrons held in the core, so their moment and levels are left out. Its PAW file is pslibrary's, regenerated with an added f projector that was set by agreement with VASP.", "Holding 4f in the core leaves false steps in formation energy from one lanthanide to the next. The energy above the hull mostly cancels these steps. A frozen 4f shell overstates the lanthanides' contraction. In our r²SCAN tests against measured cells, insulators' volumes were typically 2% too large with Pr or Nd and 1 to 2% too small with Dy to Tm, against 0.5% too large with Y, La or Lu.", "The gap in r²SCAN+rVV10 is usually too narrow, but the 4f levels that are left out, above all Pr's and Tb's, can really lie inside a wide gap, and make the real one narrower still."], "values": {"formation_energy_eV_per_atom": -2.059, "energy_above_hull_meV_per_atom": 0, "band_gap_eV": 2.27, "gap_is_direct": false, "least_direct_gap_eV": 2.76, "density_g_per_cm3": 4.52, "volume_Å3_per_atom": 28.49, "magnetic_order_without_4f_moments": "none", "dimensions_of_bonding": 3, "is_polar": false, "nearest_neighbours_Å": {"Dy–Se": 2.87, "Y–Se": 2.88, "K–Se": 3.27}, "neighbours": {"K1": "6 Se at 3.27 Å [KSe₆ octahedron, angles 79 to 101°]", "K2": "6 Se at 3.27 Å [KSe₆ octahedron, angles 79 to 101°]", "Dy": "6 Se at 2.87 Å [DySe₆ octahedron]", "Y": "6 Se at 2.88 Å [YSe₆ octahedron, angles 87 to 93°]", "Se1": "1 Dy at 2.87 Å, 2 Y at 2.88 Å and 3 K at 3.27 Å", "Se2": "1 Dy at 2.87 Å, 2 Y at 2.88 Å and 3 K at 3.27 Å"}, "lowest_mixture_of_other_formulas": [{"formula": "KYSe2", "space_group": "R-3m", "share_of_atoms": 0.667, "formation_energy_eV_per_atom": -2.06, "structure_is_by_analogy": true}, {"formula": "KDySe2", "space_group": "R-3m", "share_of_atoms": 0.333, "formation_energy_eV_per_atom": -2.059, "structure_is_by_analogy": true}], "energy_above_that_mixture_meV_per_atom": 0}, "structure": {"cell": {"a": 7.229, "b": 12.521, "c": 7.928, "beta": 107.7}, "sites": [["K", "2a", 0, 0, 0], ["K", "4g", 0, 0.3333, 0], ["Dy", "2d", 0, 0.5, 0.5], ["Y", "4h", 0, 0.1666, 0.5], ["Se", "4i", 0.2366, 0, 0.708], ["Se", "8j", 0.2356, 0.3336, 0.7078]], "relaxed_in": "r²SCAN+rVV10", "before_relaxation": {"source": "a calculated one from the Alexandria database", "space_group": "C2/m", "cell": {"a": 7.301, "b": 12.645, "c": 8.059, "beta": 107.57}, "sites": [["K", "2a", 0, 0, 0], ["K", "4g", 0, 0.3334, 0], ["Dy", "2d", 0, 0.5, 0.5], ["Y", "4h", 0, 0.1667, 0.5], ["Se", "4i", 0.2355, 0, 0.7054], ["Se", "8j", 0.2349, 0.3335, 0.7054]]}}, "notes_on_the_results": {"notes": ["Through its 6 Se, Dy shares edges with 6 Y. Through its 6 Se, Y shares edges with 3 Dy and 3 Y. That count leaves out K.", "No moments survive from a start with parallel spins.", "The band gap is indirect, from Γ to the zone-boundary point k = (0.5, 0.5, −0.5). The least direct gap lies at a point near k = (0, 0.85, 0). Here k is in the reciprocal axes of the conventional cell."], "on_the_method": {"known_error": "On compounds with a large volume per atom in our tests, it missed measured formation enthalpies by 0.06 eV per atom and volumes by 1.7% on average. Its competing phases and elements may have used any of our builds. Put on one zero, their energies agreed within 0.13 meV per atom in nine of ten, but about one magnetic run in fifty ended in another state."}}, "run_times": {"relaxation_and_ground_state": ["The learned potential PET-OMat, first guess at the structure, which DFT may not use (12 atoms): 12 s on 4 vCPUs (AMD EPYC).", "Our DFT code, r²SCAN+rVV10 single point (12 atoms, 30 k-points, spin-polarised): 52 s on 4 vCPUs (Intel Xeon).", "Our DFT code, r²SCAN+rVV10 single point (12 atoms, 108 k-points): 9 s on 16 vCPUs (Intel Xeon).", "Our DFT code, r²SCAN+rVV10 relaxation (12 atoms, 30 k-points, 5 steps): 14 s on 16 vCPUs (Intel Xeon).", "Our DFT code, r²SCAN+rVV10 single point with band energies, 3 runs (12 atoms, 30 k-points): from 7 s (bands at 47 k-points) to 13 s (bands at 69 k-points) on 16 vCPUs, summing to 31 s.", "Together these used 19 vCPU-minutes."]}}